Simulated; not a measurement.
{"formula": "Na3Nd2TbS6", "space_group": "C2/m", "property": "relaxed structure and formation energy", "method": {"name": "r²SCAN", "program": "our DFT code", "known_error": "On compounds of trivalent lanthanides with 4f in the core in our tests, it missed measured volumes by 1.5% and five formation enthalpies by 0.1 eV per atom on average. Its competing phases and elements may have used any of our builds. Put on one zero, their energies agreed within 0.13 meV per atom in nine of ten, but about one magnetic run in fifty ended in another state."}, "notes": ["A learned potential took the relaxation's first steps, and DFT finished it. No distortion of lower symmetry was looked for, except any that an order of spins or orbitals brings, so the crystal may be unstable against one.", "The hull is built from a list of measured and predicted phases of these elements, in the same method. Most of those were relaxed by a learned potential and then loosely by DFT, which in a few left the potential's cell as it was.", "A label such as Na1 counts that element's sites, in the structure's order.", "The formation energy is relative to bcc Na, double hcp Nd, hcp Tb (taken without spin, though weak 5d moments would lower that metal by about 20 meV per atom in r²SCAN with 4f frozen) and orthorhombic S₈.", "Our list of phases has no other structure of this formula, so none was compared.", "Nd and Tb are calculated as trivalent, with their 4f electrons held in the core, so those moments and levels are left out. Their PAW files are pslibrary's, regenerated with an added f projector that was set by agreement with VASP.", "Holding 4f in the core leaves false steps in formation energy from one lanthanide to the next. The energy above the hull mostly cancels these steps. A frozen 4f shell overstates the lanthanides' contraction. In our r²SCAN tests against measured cells, insulators' volumes were typically 2% too large with Pr or Nd and 1 to 2% too small with Dy to Tm, against 0.5% too large with Y, La or Lu.", "The gap in r²SCAN is usually too narrow, but the 4f levels that are left out, above all Pr's and Tb's, can really lie inside a wide gap, and make the real one narrower still."], "values": {"formation_energy_eV_per_atom": -2.098, "energy_above_hull_meV_per_atom": 3, "band_gap_eV": 2.57, "gap_is_direct": false, "least_direct_gap_eV": 2.83, "density_g_per_cm3": 4.1, "volume_Å3_per_atom": 23.93, "magnetic_order_without_4f_moments": "none", "dimensions_of_bonding": 3, "is_polar": false, "nearest_neighbours_Å": {"Tb–S": 2.77, "Nd–S": 2.84, "Na–S": 2.92}, "neighbours": {"Na1": "6 S (4 at 2.92 and 2 at 2.99 Å) [NaS₆ octahedron, angles 86 to 94°]", "Na2": "6 S (2 at 2.92, 2 at 2.93 and 2 at 2.99 Å) [NaS₆ octahedron, angles 86 to 93°]", "Nd": "6 S at 2.84 Å [NdS₆ octahedron, angles 85 to 93°]", "Tb": "6 S (2 at 2.77 and 4 at 2.78 Å) [TbS₆ octahedron]", "S1": "1 Tb at 2.77 Å, 2 Nd at 2.84 Å and 3 Na (2 at 2.93 and 1 at 2.99 Å)", "S2": "1 Tb at 2.78 Å, 2 Nd at 2.84 Å and 3 Na (2 at 2.92 and 1 at 2.99 Å)"}, "lowest_mixture_of_other_formulas": [{"formula": "NaNdS2", "space_group": "R-3m", "share_of_atoms": 0.667, "formation_energy_eV_per_atom": -2.081, "structure_is_from": "the Materials Project"}, {"formula": "NaTbS2", "space_group": "R-3m", "share_of_atoms": 0.333, "formation_energy_eV_per_atom": -2.143, "structure_is_from": "the Materials Project"}], "energy_above_that_mixture_meV_per_atom": 3}, "structure": {"cell": {"a": 7.066, "b": 12.24, "c": 7.045, "beta": 109.54}, "sites": [["Na", "2a", 0, 0, 0], ["Na", "4g", 0, 0.3336, 0], ["Nd", "4h", 0, 0.1666, 0.5], ["Tb", "2d", 0, 0.5, 0.5], ["S", "4i", 0.2519, 0, 0.7325], ["S", "8j", 0.2407, 0.3371, 0.7336]], "relaxed_in": "r²SCAN", "before_relaxation": {"source": "a calculated one from the Alexandria database", "space_group": "C2/m", "cell": {"a": 7.084, "b": 12.27, "c": 7.1, "beta": 109.44}, "sites": [["Na", "2a", 0, 0, 0], ["Na", "4g", 0, 0.3335, 0], ["Nd", "4h", 0, 0.1666, 0.5], ["Tb", "2d", 0, 0.5, 0.5], ["S", "4i", 0.2509, 0, 0.7305], ["S", "8j", 0.2403, 0.3369, 0.7316]]}}, "notes_on_the_results": {"notes": ["Through its 6 S, each Na shares edges with 6 Na, 4 Nd and 2 Tb, and corners with 4 Nd and 2 Tb. Through its 6 S, Nd shares edges with 6 Na, 3 Nd and 3 Tb, and corners with 6 Na. Through its 6 S, Tb shares edges with 6 Na and 6 Nd, and corners with 6 Na.", "No moments survive from a start with parallel spins.", "The band gap is indirect, from Γ to the zone-boundary point k = (0, 1, 0). The least direct gap lies at the zone-boundary point k = (0.5, 0.5, −0.5). Here k is in the reciprocal axes of the conventional cell."]}, "run_times": {"relaxation_and_ground_state": ["The learned potential PET-OMat, first guess at the structure, which DFT may not use (12 atoms): 7 s on 4 vCPUs (AMD EPYC).", "Our DFT code, r²SCAN single point, 2 runs (12 atoms): 15 s (36 k-points, spin-polarised) and 21 s (135 k-points) on 4 vCPUs (Intel Xeon).", "Our DFT code, r²SCAN relaxation (12 atoms, 36 k-points, 6 steps): 23 s on 4 vCPUs (Intel Xeon).", "Our DFT code, r²SCAN single point with band energies (12 atoms, 36 k-points, bands at 65 k-points): 7 s on 16 vCPUs (Intel Xeon).", "Our DFT code, r²SCAN single point with band energies, 2 runs (12 atoms, 36 k-points): 14 s (bands at 18 k-points) and 21 s (bands at 8 k-points) on 4 vCPUs (Intel Xeon).", "Together these used 8.6 vCPU-minutes."]}}